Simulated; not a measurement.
{"formula": "Na2LiCeF8", "space_group": "P2/m", "property": "effective masses", "method": {"name": "r²SCAN without spin–orbit coupling or phonons, as the bare bands' conductivity masses, averaged over each edge's carriers at 300 K", "program": "The DFT code and BoltzTraP2 26.3.1"}, "notes": ["A carrier's mass is the harmonic mean over directions.", "The distance to the next band is the least at one k-point, among the states within 0.1 eV of the edge.", "The moments are held in their order, which a real crystal may have lost at 300 K. Another order, even of nearly the same energy, can halve or double a heavy mass.", "Values are capped at 50 mₑ. A heavier mass is only rough, and the interpolation's noise can make it far too light.", "The remaining notes are on the crystal's structure and ground state.", "Where the moments lie on non-metals, the gap in r²SCAN can be far narrower than a hybrid functional's.", "r²SCAN can choose the wrong magnetic order, or give one to a crystal that really has none."], "caution": "Some of these results are doubtful; see the notes after them.", "structure": {"cell": {"a": 5.461, "b": 3.956, "c": 7.368, "beta": 101.9}, "sites": [["Na", "2m", 0.4355, 0, 0.2465], ["Li", "1b", 0, 0.5, 0], ["Ce", "1f", 0, 0.5, 0.5], ["F", "2m", 0.1609, 0, 0.9627], ["F", "2m", 0.2287, 0, 0.4927], ["F", "2n", 0.1739, 0.5, 0.252], ["F", "2n", 0.3207, 0.5, 0.7292]], "relaxed_in": "r²SCAN", "starting_structure": "a calculated one from the Alexandria database"}, "values": {"electron_mass_mₑ": "over 50", "electron_masses_by_direction_mₑ": {"at 2° from a": "over 50", "along b": "over 50", "at 2° from the normal to the ab plane": "over 50"}, "electron_density_of_states_mass_mₑ": 34, "effective_density_of_conduction_states_at_300_K_per_cm3": 5.1e+21, "distance_to_the_next_conduction_band_of_its_spin_eV": 0.46, "hole_mass_mₑ": 29, "hole_masses_by_direction_mₑ": {"at 23° from the normal to the bc plane": "over 50", "across that direction": 22}, "hole_density_of_states_mass_mₑ": 21, "effective_density_of_valence_states_at_300_K_per_cm3": 2.3e+21, "distance_to_the_next_valence_band_of_its_spin_eV": 0.0}, "ground_state": {"method": "r²SCAN", "program": "dft", "energy_above_hull_meV_per_atom": 56, "magnetic_order": "antiferromagnetic", "kind_of_order_is_decided_in_this_method": false}, "notes_on_the_results": {"notes": ["Electrons: 390 mₑ at 2° from a, 950 along b and 3600 at 2° from the normal to the ab plane, with a harmonic mean of 760. Their density-of-states mass, with all bands and valleys, is 34.4 mₑ. At the edge's own wavevector, the next band of its spin lies 0.48 eV higher. Among the states within 0.1 eV of the edge, that vertical distance falls to about 0.46 eV.", "Holes: 79 mₑ at 23° from the normal to the bc plane and 22.2 across that direction, with a harmonic mean of 29.2. Their density-of-states mass, with all bands and valleys, is 20.6 mₑ. At the edge's own wavevector, the next band of its spin lies 0.08 eV lower. Among the states within 0.1 eV of the edge, that vertical distance falls to zero.", "The gap of these bands, 2.46 eV, is well under HSE06's, 4.33, so their edges may be other states than the real ones, or have other shapes.", "The conduction band may be cerium's 4f, which r²SCAN misplaces.", "The magnetic cell is twice as large as the crystal's primitive cell. That folds the bands, so the next band can be the same one, brought from another wavevector.", "The remaining notes are on the crystal's structure and ground state.", "The crystal's relaxation began in space group P-1 with 12 atoms in the primitive cell, and ended within 0.03 Å of the higher symmetry of space group P2/m.", "The magnetic order is undecided, since the lowest states are too close to rank with confidence.", "The gap depends on the order: in r²SCAN and on the same k-points, another state, with a net moment of 1.0 μB per formula unit, has a gap that is 0.20 eV narrower."], "on_the_method": {"known_error": "We have no test on magnets or on bands as narrow as its electrons' and holes', whose masses depend strongly on the functional, and whose real carriers often hop as small polarons."}}, "run_times": {"this_property": ["r²SCAN single point with band energies, 5 runs (24 atoms, 144 k-points, spin-polarised): from 39 s (bands at 1 k-point) to 2.5 min (bands at 320 k-points) on 16 vCPUs (Intel Xeon), summing to 7.0 min.", "BoltzTraP2, band interpolation and Boltzmann transport (24 atoms, 28 bands, 355 irreducible k-points): 13 s on 4 vCPUs (Intel Xeon).", "Together these used 1.9 vCPU-hours."]}}